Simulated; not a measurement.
{"formula": "YScO2Se", "space_group": "P2_1/m", "property": "band gap under pressure", "method": {"name": "r²SCAN, from cells of slightly less and more volume with the shape and atoms relaxed, at 0 K", "program": "dft", "known_error": "In our tests of r²SCAN on nine mostly stiff crystals without moments, the gap's dE/d ln V was on average 1.0 eV from the measured one and its dE/dP 7 meV per GPa, though a soft crystal's error per GPa can be many times that."}, "notes": ["The remaining notes are on the crystal's structure and ground state.", "The gap in r²SCAN is typically 20 to 30% too narrow, by our tests."], "caution": "Some of these results are doubtful; see the notes after them.", "structure": {"cell": {"a": 6.378, "b": 3.935, "c": 7.322, "beta": 110.66}, "sites": [["Y", "2e", 0.1879, 0.25, 0.4343], ["Sc", "2e", 0.1562, 0.25, 0.9269], ["O", "2e", 0.9691, 0.25, 0.1038], ["O", "2e", 0.9861, 0.25, 0.6333], ["Se", "2e", 0.5328, 0.25, 0.2551]], "relaxed_in": "r²SCAN", "starting_structure": "a calculated one from the Alexandria database"}, "values": {"gap_slope_with_pressure_meV_per_GPa": 17.5, "gap_slope_with_log_volume_eV": -1.43, "least_direct_gap_slope_with_log_volume_eV": -0.67, "hydrostatic_bulk_modulus_GPa": 82.0}, "ground_state": {"method": "r²SCAN", "program": "dft", "energy_above_hull_meV_per_atom": 5, "band_gap_eV": 2.7, "magnetic_order": "none"}, "notes_on_the_results": {"notes": ["With 2% less and more volume (steps of 0.02 in ln V), and the shape and atoms relaxed, the pressure changes by +1.77 and −1.51 GPa, which is a bulk modulus of 82.0 GPa. Each 1% of volume changes a by 0.57%, b by 0.31% and c by 0.33%, and the angles too.", "The r²SCAN gap changes by +32 meV when squeezed and by −25 meV when stretched, so dE/d ln V is −1.43 eV and dE/dP is 17.5 meV per GPa.", "The least direct gap changes by +14 meV when squeezed and by −13 meV when stretched, so its dE/d ln V is −0.67 eV and its dE/dP is 8.2 meV per GPa.", "A slope of under 1 eV in the volume is within the method's error, so even its sign is unsure."]}, "run_times": {"this_property": ["r²SCAN relaxation in a fixed cell, 7 runs (10 atoms, 210 k-points): from 11 s (3 steps) to 18 s (6 steps) on 16 vCPUs (AMD EPYC), summing to 1.7 min.", "r²SCAN single point with band energies, 3 runs (10 atoms, bands at 63 k-points): from 13 s (54 k-points) to 17 s (48 k-points) on 4 vCPUs (AMD EPYC), summing to 47 s.", "Together these used 30 vCPU-minutes."]}}